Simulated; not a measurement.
{"formula": "Cu3NbSe2S2", "space_group": "Cmm2", "property": "Seebeck coefficient against doping and temperature", "of": {"carriers": "holes"}, "method": {"name": "Boltzmann equation at a constant relaxation time, on HSE06's bands with spin–orbit coupling, as our own script fitted them to its levels and r²SCAN's", "program": "The DFT code and BoltzTraP2 26.3.1", "known_error": "In our only tests with gaps over 1 eV in r²SCAN, on three oxides and TiCoSb, whose gaps reach 2.2 eV, it fell short of all 14 measured coefficients, typically by a third."}, "notes": ["BoltzTraP2 interpolated the bands from 280 k-points that symmetry leaves distinct, and misses further points near the edges by about 1 meV.", "Each mass is that of one parabolic band with as many holes and the same conductivity or Seebeck coefficient.", "The values without an axis are for grains of all orientations side by side.", "While one sign of carrier conducts, the coefficient depends on how the relaxation time changes with energy, and not on its length. The second set of values has scattering in proportion to the density of states, which in doped crystals missed measurements by more, nearly always falling short, and sometimes had the wrong sign.", "Doping only moves the Fermi level in the static crystal's bands, which is crude at 10²¹ per cm³. Phonon drag and polarons are left out, and whether the crystal can be so doped or so heated isn't calculated.", "The remaining notes are on the crystal's structure and ground state.", "r²SCAN puts Cu's and Ag's filled d levels too high, so such a compound's gap is typically 0.6 to 1.1 eV too narrow, and can close."], "values": {"net_doping_per_cm3": [1e+18, 1e+19, 1e+20, 1e+21], "seebeck_coefficient_microvolt_per_K": {"300 K": [450, 261, 139, 67], "600 K": [619, 424, 250, 114], "900 K": [706, 508, 318, 150]}, "seebeck_coefficient_with_scattering_by_density_of_states_microvolt_per_K": {"300 K": [369, 176, 32, 27], "600 K": [483, 288, 116, 47], "900 K": [570, 373, 188, 67]}, "seebeck_coefficient_by_axis_microvolt_per_K": {"a": {"300 K": [448, 259, 129, 65], "600 K": [607, 412, 238, 109], "900 K": [694, 496, 306, 143]}, "b": {"300 K": [469, 281, 155, 68], "600 K": [638, 442, 262, 116], "900 K": [716, 518, 325, 152]}, "c": {"300 K": [436, 247, 134, 70], "600 K": [614, 420, 251, 119], "900 K": [708, 510, 321, 154]}}, "conductivity_over_relaxation_time_1e18_per_ohm_m_s": {"300 K": [0.042, 0.41, 3.4, 29], "600 K": [0.033, 0.33, 3.1, 27], "900 K": [0.028, 0.28, 2.7, 24]}, "conductivity_over_relaxation_time_by_axis_1e18_per_ohm_m_s": {"a": {"300 K": [0.049, 0.48, 3.9, 28], "600 K": [0.037, 0.36, 3.3, 26], "900 K": [0.029, 0.29, 2.8, 23]}, "b": {"300 K": [0.035, 0.35, 3.3, 32], "600 K": [0.033, 0.33, 3.2, 30], "900 K": [0.03, 0.3, 2.9, 26]}, "c": {"300 K": [0.042, 0.4, 3.0, 26], "600 K": [0.03, 0.3, 2.8, 25], "900 K": [0.026, 0.25, 2.5, 22]}}, "fermi_level_below_the_valence_band_top_eV": {"300 K": [-0.07, 0.0, 0.09, 0.25], "600 K": [-0.21, -0.09, 0.04, 0.23], "900 K": [-0.4, -0.22, -0.03, 0.19]}, "conductivity_mass_in_electron_masses": {"300 K": [0.67, 0.69, 0.83, 0.98], "600 K": [0.85, 0.85, 0.9, 1.0], "900 K": [1.0, 1.0, 1.0, 1.2]}, "seebeck_mass_in_electron_masses": {"300 K": [0.71, 0.75, 1.2, 2.3], "600 K": [1.3, 1.4, 1.6, 2.1], "900 K": [1.7, 1.7, 1.8, 2.0]}, "highest_power_factor_over_relaxation_time_1e10_W_per_m_K2_s": {"300 K": 13, "600 K": 36, "900 K": 53}, "doping_at_that_power_factor_per_cm3": {"300 K": 9e+20, "600 K": 8e+20, "900 K": 9e+20}, "seebeck_coefficient_at_that_power_factor_microvolt_per_K": {"300 K": 72, "600 K": 126, "900 K": 155}, "with_a_coefficient_of_at_least_100_microvolt_per_K": {"highest_power_factor_over_relaxation_time_1e10_W_per_m_K2_s": {"300 K": 11}, "doping_at_that_power_factor_per_cm3": {"300 K": 4e+20}, "seebeck_coefficient_at_that_power_factor_microvolt_per_K": {"300 K": 100}}, "gap_of_these_bands_eV": 2.29}, "structure": {"cell": {"a": 7.763, "b": 8.004, "c": 5.568}, "sites": [["Cu", "2a", 0, 0, 0], ["Cu", "4c", 0.25, 0.25, 0.4815], ["Nb", "2a", 0, 0, 0.4952], ["Se", "4d", 0.2585, 0, 0.7445], ["S", "4e", 0, 0.2344, 0.2519]], "relaxed_in": "r²SCAN", "starting_structure": "a calculated one from the Materials Project"}, "ground_state": {"method": "r²SCAN", "program": "dft", "energy_above_hull_meV_per_atom": 0, "magnetic_order": "none"}, "notes_on_the_results": {"notes": ["The bands are r²SCAN's, corrected by a fit to HSE06's own levels at 50 k-points. Near the edges the fit misses a point that is left out of it by about 8 meV, on average.", "The bands have a gap of 2.29 eV, against a gap of 1.61 eV in r²SCAN with spin–orbit coupling.", "Within 0.3 eV of their top, the valence bands have maxima at the zone-boundary point k = (0, 1, 0.5) (one valley), at the zone-boundary point k = (0, 1, 0.5) (one valley, 0.09 eV lower) and at the zone-boundary point k = (0, 1, 0.5) (one valley, 0.16 eV lower). Here k is in the reciprocal axes of the conventional cell. Valleys with a barrier of under 15 meV between them count as one.", "The highest power factor is sought among the dopings of 10¹⁷ to 10²¹ per cm³ that give the coefficient the carriers' own sign, and leave the Fermi level within 0.5 eV of the gap. At 300 K its coefficient is under 100 μV/K in size, so the carriers' own conduction of heat would leave a poor thermoelectric."]}, "run_times": {"this_property": ["r²SCAN+SOC single point with band energies, 4 runs (8 atoms, 48 k-points): from 10 s (bands at 34 k-points) to 32 s (bands at 111 k-points) on 16 vCPUs (AMD EPYC), summing to 85 s.", "r²SCAN+SOC single point with band energies, 3 runs (8 atoms, 48 k-points): from 18 s (bands at 15 k-points) to 31 s (bands at 8 k-points) on 4 vCPUs (AMD EPYC), summing to 69 s.", "Gaussian-process model of a hybrid's correction to the bands, 4 runs: 2 to 3 s each on 4 vCPUs (AMD EPYC), summing to 10 s.", "HSE06+SOC single point with band energies, 3 runs (8 atoms, 3×3×3 k-mesh, light settings): from 81 s (bands at 12 k-points) to 2.2 min (bands at 18 k-points) on 16 vCPUs (AMD EPYC), summing to 5.3 min.", "BoltzTraP2, band interpolation and Boltzmann transport (8 atoms, 18 bands, 280 irreducible k-points): 9 s on 4 vCPUs (AMD EPYC).", "BoltzTraP2, band interpolation and search for valleys (8 atoms, 18 bands, 280 irreducible k-points): 4 s on 4 vCPUs (AMD EPYC).", "Together these used 1.9 vCPU-hours."]}}